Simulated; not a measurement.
{"fragment": "CHCHC", "formula": "C3H2", "face": "Mo(321)", "about": "Part of a network of reactions for the thermal atomic layer deposition of Mo on itself. The slab was cut from the crystal at rev-vdW-DF2's lattice (a = 3.149 Å), and is 8.2 Å thick, with its lowest 45% of atoms held. It has narrow (110) terraces, between close-packed steps. In rev-vdW-DF2's tests of this slab with Cl, CO and an adatom, a finer k-mesh than the energies' moved an energy of adsorption by up to 0.02 eV (0.9%), a wider cell (where the site was the same) by 0.010 eV (0.5%), and more held layers by 0.007 eV (0.4%), where the percentages are of those energies' mean size.", "method": "Plane-wave PAW DFT. rev-vdW-DF2 made the structures and vibrations, from starts that learned potentials proposed, and r²SCAN+rVV10, optB88-vdW and RPBE are single points on those structures. optB88-vdW is close kin to rev-vdW-DF2, so their agreement shows little, and RPBE has no dispersion, so it binds large fragments too weakly. A star marks what is adsorbed. Each fragment is alone in its cell on a clean face, where a film that grows is crowded and rough. Energies are electronic, with no zero-point energy unless they say so. The slab is Mo66, with its lowest 30 atoms held, in a cell of 1.11 nm² by 25 Å, with a dipole correction. Its k-mesh is 2×2 shifted for structures and 3×3 for energies, which are extrapolated from a Gaussian smearing of 0.2 eV. Each energy had a search for lower electronic states. rev-vdW-DF2's also tested for a magnet, and the other methods have spin only where it found one. Free molecules and solids were relaxed in rev-vdW-DF2 too, in cells and meshes of their own, and each method has one cutoff for them and the slab. Atoms count as bonded within 1.22 times the sum of their covalent radii plus 0.1 Å, and hollows of different stacking aren't told apart. Wavenumbers are with the slab held still, so by the reduced mass the stretch of a bond to one of its atoms is too low, by up to about half where that atom is much the lighter.", "search": "The learned potential PET-MAD relaxed 112 starts, which were made by docking it at random sites. It then tried 64 changes to the lowest. Another learned potential relaxed 144 more starts. DFT relaxed 5 of the proposed structures.", "known_errors": ["Against 9 binding energies of H, O and small molecules on Ru, Rh and Ir, derived from measurements, the mean absolute error was 0.33 eV (29% of the mean size) in rev-vdW-DF2, 0.49 (43%) in r²SCAN+rVV10, 0.33 (29%) in optB88-vdW and 0.29 (25%) in RPBE. In rev-vdW-DF2, all of them were too strong. RPBE's error is mostly that of NH₃ and two alkanes, which it binds too weakly or not at all. In rev-vdW-DF2, 7 differences between them of over 0.2 eV (0.61 on average) were 25% off, and 100% had the right sign. So rev-vdW-DF2 missed our pass mark (0.2 eV and 25%, with differences under 50% off and 85% right in sign). Trends between faces are barely tested. No measured case had a halogen, a precursor or a large ligand, or was on Mo or a compound.", "A random 75 early fragments were searched again, about three times as hard and from another seed. In rev-vdW-DF2 that found a state over 0.1 eV lower (3% of a mean formation energy) in 6 of them, by at most 0.8 eV. The larger ones among them had had about 50 to 65 starts on PET-MAD, where later ones have 112."], "first_starts_that_became_something_else_on_PET-MAD": {"cyclo[CCHCH]*": 2, "CHCC* + H*": 1}, "formation_energy_eV": {"reaction": "3 CH4(g) → CHCHC* + 5 H2(g)", "rev-vdW-DF2": 1.87, "r²SCAN+rVV10": 2.13, "optB88-vdW": 1.94, "RPBE": 2.88, "range": "1.01 eV, 46% of their mean size (0.26 eV without RPBE)", "signs": "agree"}, "in_rev-vdW-DF2": {"bonded": "C to 4 Mo; C to 1 Mo; C to 2 Mo", "bonds_to_the_slab_Å": {"C1–Mo(s)": [2.15, 2.17, 2.26, 2.32], "C2–Mo(s)": [2.31], "C4–Mo(s)": [2.12, 2.3]}, "own_bonds_Å": {"C1–C2": 1.45, "C2–H3": 1.1, "C2–C4": 1.41, "C4–H5": 1.1}, "bader_charge_e": -1.47, "bader_charges_e": {"C1": -0.89, "C2": -0.12, "H3": 0.04, "C4": -0.53, "H5": 0.03}, "work_function_eV": {"clean": 4.45, "with_it": 4.36}, "d_band_centre_of_the_bonded_atoms_when_clean_eV": -0.19, "largest_move_of_a_slab_atom_Å": 0.15, "wavenumbers_cm-1": "229 248 314 372 386 429 609 733 867 991 1119 1203 1286 2957 2981", "poses_and_their_eV_above_it_on_the_structures_mesh": [["C to 4 Mo; C to 1 Mo; C to 2 Mo", 0.0], ["C to 4 Mo; C to 2 Mo", 0.31], ["C to 4 Mo; C to 1 Mo; C to 2 Mo", 0.34], ["C to 3 Mo (×2); C to 1 Mo", 0.48], ["C to 4 Mo; C to 2 Mo; C to 3 Mo", 0.6]], "structure_Å": "C1 0.00 0.00 0.19; C2 -0.51 -0.34 1.50; H3 0.19 -0.49 2.33; C4 -1.91 -0.53 1.65; H5 -2.27 -0.83 2.64; Mo(s) -1.29 0.58 -1.46; Mo(s) 0.82 -1.32 -1.45; Mo(s) 1.64 1.10 -0.67; Mo(s) -1.16 -2.00 0.05; Mo(s) -3.32 -0.15 0.12"}, "run_times": ["a search for a fragment's poses with the learned potential PET-MAD (71 atoms): 507 s on 16 vCPUs (Intel Xeon).", "relaxations with a learned potential, and not DFT (71 atoms): 14 s on one shared H100.", "rev-vdW-DF2 relaxation of a slab, 6 runs (66 to 71 atoms): 29 to 318 s each on 16 vCPUs (AMD EPYC, Intel Xeon).", "rev-vdW-DF2 single point on a slab, with a search for lower electronic states, 3 runs (66 to 71 atoms): 16 to 824 s each on 16 vCPUs (AMD EPYC, Intel Xeon).", "r²SCAN+rVV10 single point on a slab, with a search for lower electronic states, 2 runs (66 to 71 atoms): 117 to 294 s each on 16 vCPUs (AMD EPYC, Intel Xeon).", "optB88-vdW single point on a slab, with a search for lower electronic states, 2 runs (66 to 71 atoms): 36 to 71 s each on 16 vCPUs (AMD EPYC).", "RPBE single point on a slab, with a search for lower electronic states, 2 runs (66 to 71 atoms): 34 to 149 s each on 16 vCPUs (AMD EPYC, Intel Xeon).", "rev-vdW-DF2 force constants of an adsorbate by finite differences in the DFT code (71 atoms): 644 s on 16 vCPUs (Intel Xeon)."]}